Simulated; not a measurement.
{"formula": "Ag3Zn4F12", "space_group": "Im-3", "property": "relaxed structure and formation energy", "method": {"name": "r²SCAN", "program": "dft", "known_error": "On oxides and halides in our tests, it missed measured formation enthalpies by 0.07 eV per atom and volumes by 1% on average. Its competing phases and elements may have used any of our builds. Put on one zero, their energies agreed within 0.13 meV per atom in nine of ten, but about one magnetic run in fifty ended in another state."}, "notes": ["A learned potential took the relaxation's first steps, and DFT finished it. No distortion of lower symmetry was looked for, except any that an order of spins or orbitals brings, so the crystal may be unstable against one.", "The hull is built from a list of measured and predicted phases of these elements, in the same method. Most of those were relaxed by a learned potential and then loosely by DFT, which in a few left the potential's cell as it was.", "In our tests the cohesive energies of 22 transition metals missed by 0.4 eV per atom on average, and a compound carries its elements' errors in proportion.", "The states at the Fermi level are averaged over about 0.1 eV.", "The formation energy is relative to fcc Ag, hcp Zn and F₂ molecules.", "Our list of phases has no other structure of this formula, so none was compared.", "Without a U, r²SCAN can turn an insulating oxide or halide with moments into a metal.", "r²SCAN can give a metal moments that are too large, or that the real one lacks, and can choose the wrong order."], "caution": "Some of these results are doubtful; see the notes after them.", "structure": {"cell": {"a": 7.877}, "sites": [["Ag", "6b", 0, 0.5, 0.5], ["Zn", "8c", 0.25, 0.25, 0.25], ["F", "24g", 0, 0.2091, 0.2969]], "relaxed_in": "r²SCAN", "before_relaxation": {"source": "a calculated one from the Alexandria database", "space_group": "Im-3", "cell": {"a": 8.033}, "sites": [["Ag", "6b", 0, 0.5, 0.5], ["Zn", "8c", 0.25, 0.25, 0.25], ["F", "24g", 0, 0.2076, 0.2978]]}}, "values": {"formation_energy_eV_per_atom": -2.075, "energy_above_hull_meV_per_atom": 21, "cohesive_energy_eV_per_atom": 3.39, "band_gap_eV": 0.0, "states_at_fermi_level_per_eV_per_atom": 0.77, "unenhanced_sommerfeld_coefficient_mJ_per_K2_per_mol_of_atoms": 1.81, "density_g_per_cm3": 5.52, "volume_Å3_per_atom": 12.86, "magnetic_order": "ferromagnetic", "kind_of_order_is_decided_in_this_method": false, "net_moment_μB_per_formula_unit": 1.0, "dimensions_of_bonding": 3, "is_polar": false, "nearest_neighbours_Å": {"Zn–F": 2.03, "Ag–F": 2.3}, "neighbours": {"Ag": "8 F (4 at 2.30 and 4 at 2.79 Å) [distorted AgF₈ cube; 4 more F at 3.27 Å]", "Zn": "6 F at 2.03 Å [ZnF₆ octahedron]", "F": "2 Zn at 2.03 Å (152° apart) and 2 Ag at 2.30 and 2.79 Å"}, "shortest_distances_of_other_pairs_Å": {"Ag–Zn": 3.41, "Ag–Ag": 3.94, "Zn–Zn": 3.94}, "lowest_mixture_of_other_formulas": [{"formula": "AgZnF3", "space_group": "R-3c", "share_of_atoms": 0.526, "formation_energy_eV_per_atom": -2.028, "structure_is_by_analogy": true}, {"formula": "ZnF2", "space_group": "P4_2/mnm", "share_of_atoms": 0.316, "formation_energy_eV_per_atom": -2.591, "structure_is_from": "the Materials Project"}, {"formula": "AgF2", "space_group": "Pbca", "share_of_atoms": 0.158, "formation_energy_eV_per_atom": -1.328, "structure_is_from": "the Materials Project"}], "energy_above_that_mixture_meV_per_atom": 21}, "notes_on_the_results": {"notes": ["Through its 8 F, Ag shares edges with 4 Ag and 8 Zn. Through its 6 F, Zn shares edges with 6 Ag, and corners with 6 Zn (Zn–F–Zn 152°).", "The relaxed crystal is itself among the listed phases, one from Alexandria.", "The magnetic order is undecided, since the lowest states are too close to rank with confidence."]}, "run_times": {"relaxation_and_ground_state": ["The learned potential PET-MAD, first guess at the structure, which DFT may not use (19 atoms): 16 s on 4 vCPUs (AMD EPYC).", "r²SCAN single point, 4 runs (19 atoms): from 10 s (5×5×5 k-mesh, light settings) to 15 s (108 k-points, spin-polarised, light settings) on 4 vCPUs (AMD EPYC), summing to 52 s.", "r²SCAN single point, 6 runs (spin-polarised): from 9 s (38 atoms, 54 k-points, light settings) to 36 s (19 atoms, 8×8×8 k-mesh) on 16 vCPUs (AMD EPYC), summing to 1.7 min.", "r²SCAN relaxation (19 atoms, 6×6×6 k-mesh, spin-polarised, 4 steps): 15 s on 16 vCPUs (AMD EPYC).", "r²SCAN single point with band energies, 2 runs (19 atoms, 8×8×8 k-mesh, spin-polarised): 15 s (bands at 2 k-points) and 16 s (bands at 57 k-points) on 16 vCPUs (AMD EPYC).", "Together these used 45 vCPU-minutes."]}}